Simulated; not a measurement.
{"formula": "CrNpOSe2", "space_group": "C2/m", "property": "Bader charges", "method": {"name": "r²SCAN, with Bader's analysis of the density", "program": "our DFT code", "known_error": "In our tests on over 100 crystals, our DFT code's and VASP's mean charges of an element differed by 0.01 e in the median, and by about 0.3 e at most, in perchlorates, where our DFT code's match a calculation with all the electrons."}, "notes": ["Sites are numbered by element in the order of the structure's list, and are given only where an element's atoms differ by 0.05 e or more.", "A Bader charge is not an oxidation state: in a salt it's usually smaller, and in an alloy it also counts how the atoms share the space.", "Our own script averages the atoms' charges, and gives any maximum of the density on a bond between two like atoms of a non-metal or metalloid to those atoms.", "Electrons between the atoms, as in an electride, count as an atom's unless the density has a maximum there.", "The values leave out spin–orbit coupling.", "The remaining notes are on the crystal's structure and ground state.", "A partly filled 5f shell has several states in r²SCAN, and a calculation can end in one that is up to 0.1 eV per atom above the lowest, with another gap and another ranking of the magnetic orders.", "The ground state's moments on neptunium are the spins alone, without the orbital moments that spin–orbit coupling brings. The real moments on neptunium, and their order, may be quite different, or they may vanish.", "r²SCAN puts the filled 5f levels of neptunium too high and the empty ones too low, which can close a gap, and then makes its magnetic order unreliable.", "Without a U, r²SCAN can turn an insulating sulfide or selenide with moments into a metal, as r²SCAN did GaV₄S₈ in our tests, though most such metals had no gap in HSE06 either.", "r²SCAN can give a metal moments that are too large, or that the real one lacks, and can choose the wrong order."], "caution": "The crystal's structure or ground state is in some doubt; see the notes after the results.", "structure": {"cell": {"a": 11.642, "b": 3.837, "c": 8.242, "beta": 90.84}, "sites": [["Cr", "2a", 0, 0, 0], ["Cr", "2d", 0, 0.5, 0.5], ["Np", "4i", 0.2255, 0, 0.3033], ["O", "4i", 0.3329, 0, 0.5566], ["Se", "4i", 0.0483, 0, 0.7001], ["Se", "4i", 0.3581, 0, 0.9676]], "relaxed_in": "r²SCAN", "starting_structure": "a calculated one from the Open Quantum Materials Database"}, "values": {"mean_charges_e": {"Cr": 1.32, "Np": 2.01, "O": -1.32, "Se": -1.0}, "charges_of_unlike_sites_e": {"Cr1": 1.21, "Cr2": 1.44}, "mean_basin_volumes_Å3": {"Cr": 10.3, "Np": 19.2, "O": 11.7, "Se": 25.4}}, "ground_state": {"method": "r²SCAN", "program": "our DFT code", "energy_above_hull_meV_per_atom": 0, "magnetic_order": "ferromagnetic", "kind_of_order_is_decided_in_this_method": false}, "notes_on_the_results": {"notes": ["The remaining notes are on the crystal's structure and ground state.", "The magnetic order is undecided, since the lowest states are too close to rank with confidence.", "Spin–orbit coupling takes the ground state's density of states at the Fermi level from 0.24 to 0.32 per eV per atom."]}, "run_times": {"this_property": ["Our DFT code, r²SCAN single point with Bader charges (10 atoms, 540 k-points, spin-polarised): 2.1 min on 16 vCPUs (Intel Xeon)."]}}